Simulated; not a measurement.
{"formula": "Mg2Rh9Zn", "space_group": "P4/mmm", "property": "orbital make-up of the electronic states", "method": {"name": "r²SCAN, with Löwdin's projections of the states", "program": "our DFT code", "known_error": "In our tests on 61 crystals, our DFT code and VASP agreed within 0.05 eV on a centre and 1 point on a share nine times in ten, but another choice of orbitals often changes a share by 10 to 60% of itself, and typically moves a centre by 0.1 eV, or by 0.3 for an early metal's d and 0.7 for a metal's p."}, "notes": ["Our DFT code projects the states on free atoms' orbitals, made orthogonal by Löwdin's method, and our own script averages over energy, so counts and shares are approximate.", "A shell's centre is the mean energy of the middle 80% of its filled states, over all its element's atoms, and its marks are the means around their 10% and 90% points. Its count includes its share of the bonds, so a formally empty shell has one too.", "In our tests against measurement (in arXiv:1505.05245 and arXiv:2007.11150), r²SCAN put the d states of Zn and Cd 1.6 to 3.2 eV too high.", "Energies are from the Fermi level, and states are counted down to −12 eV, or −17 for Zn 3d. A shell may have gaps between its marks, so its centre is a mean and needn't be a level. Weight in a distant band can pull a mark far out, and the centre too.", "Densities of states are of both spins, and are converged to about 5%, except beside narrow peaks and in dips. Those at the Fermi level are averaged over about 0.1 eV, so beside a steep edge they take in its tail.", "The rest of the states lies in shells that aren't named, such as most elements' outer s, or in no orbital, as between the atoms. Most metals' empty p shells aren't projected on, so their neighbours' counts and shares take in part of that weight."], "values": {"filled_shells": {"Rh 4d": {"electrons_per_atom": 8.4, "centre_eV": -2.48, "lower_mark_eV": -4.6, "upper_mark_eV": -0.5}, "Zn 3d": {"electrons_per_atom": 10.0, "centre_eV": -7.11, "lower_mark_eV": -7.2, "upper_mark_eV": -6.3}}, "states_at_the_fermi_level_per_eV_per_atom": 1.11, "mean_states_per_eV_per_atom_in_ranges_from_the_fermi_level": {"−1.5 to 0 eV": 1.52, "−0.3 to 0 eV": 1.33, "0 to 0.3 eV": 0.82, "0 to 1.5 eV": 0.73}, "shares_at_the_fermi_level_percent": {"Rh 4d": 86, "the rest": 14}, "states_at_the_fermi_level_per_eV_per_atom_of_its_element": {"Rh 4d": 1.26, "Zn 3d": 0.036}}, "structure": {"cell": {"a": 3.822, "c": 11.515}, "sites": [["Mg", "2g", 0, 0, 0.332], ["Rh", "1c", 0.5, 0.5, 0], ["Rh", "2e", 0, 0.5, 0.5], ["Rh", "2h", 0.5, 0.5, 0.3313], ["Rh", "4i", 0, 0.5, 0.1625], ["Zn", "1a", 0, 0, 0]], "relaxed_in": "r²SCAN", "starting_structure": "a calculated one from the Alexandria database"}, "ground_state": {"method": "r²SCAN", "program": "our DFT code", "energy_above_hull_meV_per_atom": 85, "magnetic_order": "none"}, "notes_on_the_results": {"notes": ["Within 1.5 eV of the Fermi level the density of states, per eV and atom and averaged over about 0.1 eV, is highest (1.94) at −0.85 eV. It stays above half of that from −1.58 to +0.08 eV, which reaches beyond those 1.5 eV. Within 1.5 eV of the Fermi level it is lowest (0.36) at the upper end of that range."]}, "run_times": {"this_property": ["Our DFT code, r²SCAN single point with density of states (12 atoms, 243 k-points, 1,734-point k-mesh for the density of states): 60 s on 16 vCPUs (Intel Xeon)."]}}